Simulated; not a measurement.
{"material": "TiN(001) on ZnO(10−10) (wurtzite structure)", "family": "metal films on oxides and halides", "design": {"metal": "TiN(001)", "substrate": "ZnO(10-10)"}, "interface": "TiN(001) on ZnO(10−10) (wurtzite structure)", "metal_structure": "rock salt", "model": "A clean film on a clean face, at 0 K. It is strained to a common cell with at least six of its atoms to a layer, and never to a smaller one or a multiple of that, even where the two lattices match, so it usually meets the face at many different sites. The work of adhesion is the work to part them, or twice the metal's surface energy if that is less. The contact angle follows from it by the Young–Dupré equation.", "method": "r²SCAN+rVV10 with PAW at 450 eV, in the DFT code. The learned potential PET-MAD searched for the face's reconstruction and the film's placing, and DFT relaxed the lowest that it found, with the ceramic's lower half held and the film's outer layers rigid. There is no dipole correction. Each material's crystal and surface energy, and an insulator's band edges, were calculated once beforehand, and aren't among this design's timed runs.", "check_against_measurements": {"summary": "The work of adhesion was compared with published wetting, mostly read at second hand (Harding 1970, Ogino 1973, Li 1992, Gladkikh 2015, and others). Nearly all is of liquid drops, whose works were divided by 0.78, the median ratio of the liquids' measured tensions to the calculated surface energies. On 46 pairs, changes were 0.73 J/m² off, against 0.84 for predicting none, but changes of substrate alone were no better than predicting none, and Fe, Co and Ni on silica came out about 1 J/m² too low. So the least change is supported only for a change of metal. A single contact angle, fitted to all pairs, does better, at 0.60. Pairs that reacted in the laboratory were left out, though some are allowed here, such as Ti on MgO. The angle was not scored, and the height and the barrier are unchecked. Three pairs that were found later, on Y₂O₃ and BaTiO₃, were missed by 0.4 to 0.6 J/m², and leave those figures nearly as they are. Only 16 of the listed crystals were compared, so the rest are unchecked, as are films of Sb, Bi and compounds.", "properties": {"work of adhesion": {"bar": "missed, with an error in a change of 0.73 J/m² where at most 0.45 was allowed, and 73% of signs right where 80% were needed", "least_change_taken_as_resolved": "0.8 J/m²"}}, "failed": {"a work of adhesion's change between two substrates": "an error in a change of 0.68 J/m², against a bar of 0.45 and 0.60 for predicting no change"}}, "warnings": ["A barrier below about 1 eV may be no barrier at all, since r²SCAN's Fermi level stops near its own conduction edge, which lies up to 0.8 eV below HSE06's.", "The film is perfectly ordered, and none of its elements is let gather at a face. Its contact angle is only formal."], "caution": "Some of these results are doubtful; see the notes after them.", "work_of_adhesion_J_per_m2": 1.33, "work_to_part_J_per_m2": 1.33, "work_to_part_before_sides_relax_J_per_m2": 2.06, "work_to_part_by_PET_MAD_J_per_m2": 0.92, "given_back_as_sides_relax_J_per_m2": {"film": 0.31, "ceramic": 0.42}, "contact_angle_degrees": 105, "metal_surface_energy_J_per_m2": 1.78, "ceramic_surface_energy_mean_of_both_faces_J_per_m2": 1.3, "first_layer_above_highest_ceramic_atom_angstrom": 2.12, "first_layer_to_nearest_ceramic_atom": {"N–Zn": {"least_angstrom": 2.09, "mean_angstrom": 2.77, "film_atoms": 11, "film_atoms_near_the_least": 3, "near_means_within_angstrom": 0.35}, "N–O": {"least_angstrom": 2.63, "mean_angstrom": 2.84, "film_atoms": 11, "film_atoms_near_the_least": 8, "near_means_within_angstrom": 0.35}, "Ti–Zn": {"least_angstrom": 2.78, "mean_angstrom": 2.94, "film_atoms": 11, "film_atoms_near_the_least": 10, "near_means_within_angstrom": 0.35}, "Ti–O": {"least_angstrom": 2.07, "mean_angstrom": 2.66, "film_atoms": 11, "film_atoms_near_the_least": 6, "near_means_within_angstrom": 0.35}}, "in_the_top_angstrom_of_a_cell_of_the_bare_face": "2 O and 2 Zn", "area_angstrom2": 100.5, "film_principal_strains": [0.0318, -0.0076], "angle_as_laid_between_film_shortest_in_plane_bond_and_face_shortest_repeat_degrees": 26.4, "k_mesh": [3, 3, 1], "electron_barrier_with_HSE06_edges_eV": -0.59, "ceramic_HSE06_gap_on_its_mesh_eV": 2.56, "barrier_range_over_the_middle_atoms_eV": 0.5, "barrier_definition": "The bulk's HSE06 conduction edge, lined up on the electrostatic potential at the slab's middle atoms, less the slab's r²SCAN+rVV10 Fermi level. The range is the span of those atoms' line-ups. That span is between single sites of a thin, relaxed slab, and isn't the mean's error. In 173 test designs the innermost atoms alone moved the mean by at most about 0.25 eV.", "bulk_HSE06_and_r2SCAN_edges_seconds_on_16_CPUs": 14, "structure_relaxed_by_PET_MAD": {"cell_angstrom": [[-9.676, 0.0, 0.0], [-3.225, -10.391, 0.0], [0.0, 0.0, 26.018]], "elements": ["Zn", "Zn", "Zn", "Zn", "Zn", "Zn", "O", "O", "O", "O", "O", "O", "Zn", "Zn", "Zn", "Zn", "Zn", "Zn", "O", "O", "O", "O", "O", "O", "Zn", "Zn", "Zn", "Zn", "Zn", "Zn", "O", "O", "O", "O", "O", "O", "Zn", "Zn", "Zn", "Zn", "Zn", "Zn", "O", "O", "O", "O", "O", "O", "Zn", "Zn", "Zn", "Zn", "Zn", "Zn", "O", "O", "O", "O", "O", "O", "Zn", "Zn", "Zn", "Zn", "Zn", "Zn", "O", "O", "O", "O", "O", "O", "Ti", "Ti", "Ti", "Ti", "Ti", "Ti", "Ti", "Ti", "Ti", "Ti", "Ti", "N", "N", "N", "N", "N", "N", "N", "N", "N", "N", "N", "Ti", "Ti", "Ti", "Ti", "Ti", "Ti", "Ti", "Ti", "Ti", "Ti", "Ti", "N", "N", "N", "N", "N", "N", "N", "N", "N", "N", "N", "Ti", "Ti", "Ti", "Ti", "Ti", "Ti", "Ti", "Ti", "Ti", "Ti", "Ti", "N", "N", "N", "N", "N", "N", "N", "N", "N", "N", "N", "Ti", "Ti", "Ti", "Ti", "Ti", "Ti", "Ti", "Ti", "Ti", "Ti", "Ti", "N", "N", "N", "N", "N", "N", "N", "N", "N", "N", "N"], "positions_angstrom": [[-6.453, -5.029, 5.77], [-3.228, -5.029, 5.77], [-6.453, -10.224, 5.77], [-9.678, -5.029, 5.77], [-3.228, -10.224, 5.77], [-9.678, -10.224, 5.77], [-6.45, -3.21, 5.5], [-3.225, -3.21, 5.5], [-6.45, -8.405, 5.5], [-9.675, -3.21, 5.5], [-3.225, -8.405, 5.5], [-9.675, -8.405, 5.5], [-8.062, -2.612, 6.318], [-4.837, -2.612, 6.318], [-8.062, -7.808, 6.318], [-1.612, -2.612, 6.318], [-4.837, -7.808, 6.318], [-11.287, -7.808, 6.318], [-8.066, -0.645, 6.381], [-4.84, -0.645, 6.381], [-8.066, -5.841, 6.381], [-1.615, -0.645, 6.381], [-4.84, -5.841, 6.381], [-11.291, -5.841, 6.381], [-8.063, -5.194, 8.28], [-4.838, -5.194, 8.28], [-8.063, -10.389, 8.28], [-1.613, -5.194, 8.28], [-4.838, -10.389, 8.28], [-11.288, -10.389, 8.28], [-8.063, -3.222, 8.28], [-4.838, -3.222, 8.28], [-8.063, -8.418, 8.28], [-1.613, -3.222, 8.28], [-4.838, -8.418, 8.28], [-11.288, -8.418, 8.28], [-6.456, -2.573, 9.15], [-3.224, -2.603, 9.184], [-6.456, -7.765, 9.104], [-9.679, -2.656, 9.215], [-3.223, -7.733, 9.049], [-9.665, -7.743, 9.095], [-6.424, -0.615, 9.246], [-3.196, -0.618, 9.245], [-6.484, -5.781, 9.274], [-9.657, -0.66, 9.197], [-3.247, -5.784, 9.238], [-9.704, -5.77, 9.286], [-6.839, -4.995, 11.071], [-3.298, -5.283, 11.15], [-2.98, 0.026, 11.115], [-9.979, -5.207, 11.197], [0.096, 0.102, 10.971], [-6.043, -0.095, 11.135], [-6.649, -3.014, 11.154], [-3.183, -3.327, 11.091], [-6.366, -8.4, 11.032], [-9.704, -3.178, 11.222], [-3.31, -8.351, 10.932], [-9.454, -8.512, 10.912], [-8.216, -2.089, 11.957], [-4.872, -2.822, 11.95], [-7.969, -7.666, 11.75], [-1.695, -2.499, 12.022], [-4.828, -7.399, 11.584], [-11.175, -8.121, 11.622], [-7.842, -0.068, 12.008], [-4.431, -0.879, 12.038], [-8.354, -5.835, 12.076], [-1.323, -0.558, 12.076], [-5.188, -5.537, 11.999], [-11.499, -6.234, 12.029], [-14.633, -8.014, 14.384], [-11.65, -6.93, 14.176], [-8.688, -6.042, 14.146], [-15.418, -5.214, 14.148], [-16.789, -11.654, 14.167], [-13.829, -10.787, 14.118], [-10.873, -9.932, 14.129], [-17.588, -8.926, 14.364], [-12.562, -4.208, 14.348], [-12.854, -13.687, 14.366], [-19.62, -12.742, 14.383], [-13.551, -6.099, 14.251], [-10.624, -5.092, 14.242], [-7.705, -4.189, 14.202], [-17.714, -13.64, 14.066], [-15.707, -9.844, 14.21], [-12.756, -8.933, 14.118], [-9.794, -7.976, 14.073], [-16.495, -7.061, 14.16], [-14.808, -12.732, 14.122], [-11.867, -11.835, 14.136], [-18.656, -10.802, 14.26], [-16.542, -7.009, 16.308], [-13.585, -6.096, 16.322], [-10.646, -5.172, 16.325], [-7.714, -4.238, 16.315], [-18.624, -10.808, 16.326], [-15.662, -9.904, 16.32], [-12.701, -8.94, 16.272], [-9.827, -7.975, 16.263], [-17.707, -13.648, 16.298], [-14.803, -12.672, 16.299], [-11.873, -11.737, 16.306], [-14.628, -7.99, 16.321], [-11.69, -7.033, 16.26], [-8.754, -6.098, 16.265], [-15.483, -5.152, 16.254], [-16.706, -11.756, 16.257], [-13.761, -10.815, 16.25], [-10.834, -9.873, 16.247], [-17.575, -8.917, 16.314], [-12.569, -4.194, 16.306], [-12.872, -13.647, 16.316], [-19.624, -12.712, 16.325], [-14.63, -7.98, 18.405], [-11.698, -7.035, 18.405], [-8.766, -6.09, 18.405], [-15.51, -5.146, 18.405], [-16.683, -11.758, 18.405], [-13.751, -10.814, 18.405], [-10.819, -9.869, 18.405], [-17.562, -8.924, 18.405], [-12.578, -4.201, 18.405], [-12.871, -13.648, 18.405], [-19.615, -12.703, 18.405], [-13.604, -6.09, 18.405], [-10.672, -5.146, 18.405], [-7.74, -4.201, 18.405], [-17.709, -13.648, 18.405], [-15.657, -9.869, 18.405], [-12.725, -8.924, 18.405], [-9.793, -7.98, 18.405], [-16.536, -7.035, 18.405], [-14.777, -12.703, 18.405], [-11.845, -11.758, 18.405], [-18.588, -10.814, 18.405], [-16.536, -7.035, 20.518], [-13.604, -6.09, 20.518], [-10.672, -5.146, 20.518], [-7.74, -4.201, 20.518], [-18.588, -10.814, 20.518], [-15.656, -9.869, 20.518], [-12.725, -8.924, 20.518], [-9.793, -7.98, 20.518], [-17.709, -13.648, 20.518], [-14.777, -12.703, 20.518], [-11.845, -11.758, 20.518], [-14.63, -7.98, 20.518], [-11.698, -7.035, 20.518], [-8.766, -6.09, 20.518], [-15.51, -5.146, 20.518], [-16.683, -11.758, 20.518], [-13.751, -10.814, 20.518], [-10.819, -9.869, 20.518], [-17.562, -8.924, 20.518], [-12.578, -4.201, 20.518], [-12.871, -13.648, 20.518], [-19.615, -12.703, 20.518]]}, "structure_relaxed_by_DFT": {"cell_angstrom": [[-9.676, 0.0, 0.0], [-3.225, -10.391, 0.0], [0.0, 0.0, 26.018]], "elements": ["Zn", "Zn", "Zn", "Zn", "Zn", "Zn", "O", "O", "O", "O", "O", "O", "Zn", "Zn", "Zn", "Zn", "Zn", "Zn", "O", "O", "O", "O", "O", "O", "Zn", "Zn", "Zn", "Zn", "Zn", "Zn", "O", "O", "O", "O", "O", "O", "Zn", "Zn", "Zn", "Zn", "Zn", "Zn", "O", "O", "O", "O", "O", "O", "Zn", "Zn", "Zn", "Zn", "Zn", "Zn", "O", "O", "O", "O", "O", "O", "Zn", "Zn", "Zn", "Zn", "Zn", "Zn", "O", "O", "O", "O", "O", "O", "Ti", "Ti", "Ti", "Ti", "Ti", "Ti", "Ti", "Ti", "Ti", "Ti", "Ti", "N", "N", "N", "N", "N", "N", "N", "N", "N", "N", "N", "Ti", "Ti", "Ti", "Ti", "Ti", "Ti", "Ti", "Ti", "Ti", "Ti", "Ti", "N", "N", "N", "N", "N", "N", "N", "N", "N", "N", "N", "Ti", "Ti", "Ti", "Ti", "Ti", "Ti", "Ti", "Ti", "Ti", "Ti", "Ti", "N", "N", "N", "N", "N", "N", "N", "N", "N", "N", "N", "Ti", "Ti", "Ti", "Ti", "Ti", "Ti", "Ti", "Ti", "Ti", "Ti", "Ti", "N", "N", "N", "N", "N", "N", "N", "N", "N", "N", "N"], "positions_angstrom": [[-6.453, -5.029, 5.77], [-3.228, -5.029, 5.77], [-6.453, -10.224, 5.77], [-9.678, -5.029, 5.77], [-3.228, -10.224, 5.77], [-9.678, -10.224, 5.77], [-6.45, -3.21, 5.5], [-3.225, -3.21, 5.5], [-6.45, -8.405, 5.5], [-9.675, -3.21, 5.5], [-3.225, -8.405, 5.5], [-9.675, -8.405, 5.5], [-8.062, -2.612, 6.318], [-4.837, -2.612, 6.318], [-8.062, -7.808, 6.318], [-1.612, -2.612, 6.318], [-4.837, -7.808, 6.318], [-11.287, -7.808, 6.318], [-8.066, -0.645, 6.381], [-4.84, -0.645, 6.381], [-8.066, -5.841, 6.381], [-1.615, -0.645, 6.381], [-4.84, -5.841, 6.381], [-11.291, -5.841, 6.381], [-8.063, -5.194, 8.28], [-4.838, -5.194, 8.28], [-8.063, -10.389, 8.28], [-1.613, -5.194, 8.28], [-4.838, -10.389, 8.28], [-11.288, -10.389, 8.28], [-8.063, -3.222, 8.28], [-4.838, -3.222, 8.28], [-8.063, -8.418, 8.28], [-1.613, -3.222, 8.28], [-4.838, -8.418, 8.28], [-11.288, -8.418, 8.28], [-6.456, -2.579, 9.171], [-3.223, -2.61, 9.2], [-6.458, -7.774, 9.124], [-9.68, -2.665, 9.235], [-3.221, -7.742, 9.065], [-9.664, -7.751, 9.117], [-6.426, -0.619, 9.223], [-3.2, -0.624, 9.231], [-6.479, -5.787, 9.252], [-9.66, -0.674, 9.176], [-3.245, -5.792, 9.211], [-9.7, -5.775, 9.259], [-6.849, -4.981, 11.052], [-3.302, -5.298, 11.129], [-2.98, 0.031, 11.11], [-9.99, -5.204, 11.176], [0.109, 0.111, 10.948], [-6.031, -0.102, 11.121], [-6.653, -3.004, 11.16], [-3.173, -3.35, 11.088], [-6.363, -8.401, 11.04], [-9.715, -3.192, 11.231], [-3.307, -8.35, 10.937], [-9.436, -8.518, 10.919], [-8.227, -2.091, 11.96], [-4.863, -2.849, 11.945], [-7.967, -7.663, 11.78], [-1.703, -2.478, 12.002], [-4.824, -7.388, 11.59], [-11.163, -8.142, 11.65], [-7.835, -0.06, 11.964], [-4.427, -0.895, 12.02], [-8.356, -5.819, 12.03], [-1.316, -0.549, 12.04], [-5.19, -5.515, 11.967], [-11.493, -6.237, 11.988], [-14.633, -8.036, 14.313], [-11.62, -6.924, 14.109], [-8.666, -6.057, 14.086], [-15.434, -5.241, 14.097], [-16.765, -11.65, 14.126], [-13.842, -10.8, 14.073], [-10.916, -9.941, 14.068], [-17.594, -8.937, 14.288], [-12.596, -4.208, 14.28], [-12.853, -13.703, 14.282], [-19.592, -12.76, 14.299], [-13.553, -6.104, 14.221], [-10.626, -5.105, 14.209], [-7.7, -4.198, 14.178], [-17.708, -13.651, 14.03], [-15.702, -9.855, 14.175], [-12.76, -8.959, 14.106], [-9.792, -7.971, 14.06], [-16.498, -7.065, 14.124], [-14.81, -12.746, 14.079], [-11.873, -11.838, 14.092], [-18.659, -10.815, 14.239], [-16.548, -7.014, 16.253], [-13.578, -6.105, 16.269], [-10.636, -5.177, 16.272], [-7.713, -4.238, 16.27], [-18.629, -10.814, 16.278], [-15.656, -9.922, 16.276], [-12.7, -8.949, 16.227], [-9.832, -7.985, 16.202], [-17.707, -13.651, 16.234], [-14.798, -12.688, 16.242], [-11.873, -11.744, 16.238], [-14.63, -7.995, 16.255], [-11.695, -7.041, 16.209], [-8.757, -6.104, 16.214], [-15.483, -5.159, 16.206], [-16.71, -11.765, 16.211], [-13.762, -10.825, 16.205], [-10.833, -9.876, 16.203], [-17.576, -8.924, 16.246], [-12.565, -4.204, 16.243], [-12.868, -13.655, 16.244], [-19.63, -12.717, 16.255], [-14.632, -7.986, 18.351], [-11.7, -7.042, 18.351], [-8.768, -6.097, 18.351], [-15.512, -5.152, 18.351], [-16.684, -11.765, 18.351], [-13.753, -10.82, 18.351], [-10.821, -9.875, 18.351], [-17.564, -8.931, 18.351], [-12.58, -4.208, 18.351], [-12.873, -13.654, 18.351], [-19.616, -12.709, 18.351], [-13.606, -6.097, 18.351], [-10.674, -5.152, 18.351], [-7.742, -4.208, 18.351], [-17.711, -13.654, 18.351], [-15.658, -9.875, 18.351], [-12.726, -8.931, 18.351], [-9.794, -7.986, 18.351], [-16.538, -7.042, 18.351], [-14.779, -12.709, 18.351], [-11.847, -11.765, 18.351], [-18.59, -10.82, 18.351], [-16.538, -7.042, 20.464], [-13.606, -6.097, 20.464], [-10.674, -5.152, 20.464], [-7.742, -4.208, 20.464], [-18.59, -10.82, 20.464], [-15.658, -9.875, 20.464], [-12.726, -8.931, 20.464], [-9.794, -7.986, 20.464], [-17.711, -13.654, 20.464], [-14.779, -12.709, 20.464], [-11.847, -11.765, 20.464], [-14.632, -7.986, 20.464], [-11.7, -7.042, 20.464], [-8.768, -6.097, 20.464], [-15.512, -5.152, 20.464], [-16.684, -11.765, 20.464], [-13.753, -10.82, 20.464], [-10.821, -9.875, 20.464], [-17.564, -8.931, 20.464], [-12.58, -4.208, 20.464], [-12.873, -13.654, 20.464], [-19.616, -12.709, 20.464]]}, "notes_on_the_results": {"known_limit": "The size of a negative barrier is unsure. Such a value says only that this method finds no barrier, with r²SCAN+rVV10's Fermi level above even HSE06's bulk conduction edge. Electrons can then enter the ceramic and bend its bands over 1 to 3 nm, so the value depends on the depth at which it's read, which here is the middle of a thin slab. On TiO₂ and titanates, and less so on NaTaO₃ and WO₃, a negative value may come more from the line-up than from bending, as it depends on which atoms place the edge. Which atoms place the edge correctly wasn't established."}, "run_times": ["search of a film's placings with PET-MAD (160 atoms): 92 s on 16 vCPUs (AMD EPYC).", "r²SCAN+rVV10 relaxation of a slab, 5 runs (72 to 160 atoms): 44 to 398 s each on 16 vCPUs (AMD EPYC).", "r²SCAN+rVV10 levels of a slab (160 atoms): 161 s on 16 vCPUs (AMD EPYC)."]}